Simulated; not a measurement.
{"formula": "AgIn2SbTe2", "space_group": "Cmc2_1", "property": "electronic permittivity and Born charges", "method": {"name": "HSE06 perturbation theory, with the ions held, on the structure from r²SCAN+rVV10", "program": "dft", "known_error": "In our tests of HSE06 on 19 crystals without moments, the electronic permittivity was typically 2% from the measured one, and at worst 35% too low."}, "notes": ["The structure's stability wasn't tested in HSE06.", "The values leave out spin–orbit coupling.", "The remaining notes are on the crystal's structure and ground state.", "r²SCAN+rVV10 puts Cu's and Ag's filled d levels too high, so such a compound's gap is typically 0.6 to 1.1 eV too narrow, and can close."], "caution": "Some of these results are doubtful; see the notes after them.", "values": {"electronic_permittivity": null, "refractive_index": null, "principal_refractive_indices": null, "birefringence": null, "reflectance_below_the_gap": null, "electronic_polarisability_Å3_per_formula_unit": null, "electronic_permittivity_tensor": null, "born_charges_e": null}, "structure": {"cell": {"a": 13.727, "b": 7.895, "c": 7.571}, "sites": [["Ag", "4a", 0, 0.1789, 0], ["In", "8b", 0.154, 0.3202, 0.4859], ["Sb", "4a", 0, 0.1376, 0.3532], ["Te", "8b", 0.168, 0.3369, 0.8666]], "relaxed_in": "r²SCAN+rVV10", "starting_structure": "a calculated one from the Alexandria database"}, "ground_state": {"method": "r²SCAN+rVV10", "program": "dft", "energy_above_hull_meV_per_atom": 85, "magnetic_order": "none"}, "notes_on_the_results": {"notes": ["The numbers that follow are only as calculated, and are too unsure to count as results. The response to a field didn't converge with the k-points of our usual mesh, and no finer one was run.", "Electronic permittivity ε∞, with the ions held: 9.73 along a, 10.58 along b and 10.82 along c, with a mean of 10.38. Well below the gap and above the vibrations, the mean gives a refractive index of 3.222, and the birefringence is 0.170.", "Born charges in e, as means over directions: Ag +0.91 (principal values +0.76, +0.89 and +1.07), In +2.69 (principal values +2.45, +2.70 and +2.91), Sb −1.13 (principal values −1.66, −1.22 and −0.52), Te −2.58 (principal values −3.16, −3.05 and −1.53).", "Where the gap without exact exchange is narrow or closed, as it is here, HSE06's electronic permittivity can be far off."]}, "run_times": {"this_property": ["HSE06 single point (12 atoms, 3×3×3 k-mesh): 45 s on 16 vCPUs (Intel Xeon).", "HSE06 DFPT permittivity and Born charges with their ground state (12 atoms, 3×3×3 k-mesh): 30 min on 32 vCPUs (Intel Xeon).", "Together these used 16 vCPU-hours."]}}